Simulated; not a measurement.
{"formula": "Ca3AlTi2Si3O14F", "space_group": "P-1", "property": "band gap", "method": {"name": "HSE06, without phonons or spin–orbit coupling, but for the values that name the coupling", "program": "dft"}, "notes": ["Whether the gap is direct is left open, since the calculated cell is nearly 3 copies of a smaller one, whose bands it folds together."], "values": {"band_gap_eV": 4.8, "gap_type": null, "least_direct_gap_eV": null, "band_gap_with_spin_orbit_eV": 4.79}, "structure": {"cell": {"a": 5.408, "b": 7.008, "c": 14.816, "alpha": 83.62, "beta": 87.16, "gamma": 75.75}, "sites": [["Ca", "2i", 0.1076, 0.4753, 0.7801], ["Ca", "2i", 0.226, 0.1923, 0.5578], ["Ca", "2i", 0.4466, 0.1376, 0.1091], ["Al", "1a", 0, 0, 0], ["Al", "1c", 0, 0.5, 0], ["Ti", "2i", 0.3336, 0.1652, 0.3322], ["Ti", "2i", 0.3337, 0.665, 0.3307], ["Si", "2i", 0.0885, 0.9796, 0.7778], ["Si", "2i", 0.2414, 0.6904, 0.5606], ["Si", "2i", 0.4216, 0.6439, 0.1008], ["O", "2i", 0.0186, 0.181, 0.7073], ["O", "2i", 0.0377, 0.1686, 0.4159], ["O", "2i", 0.1192, 0.0338, 0.8801], ["O", "2i", 0.1214, 0.1525, 0.2248], ["O", "2i", 0.2096, 0.6303, 0.4594], ["O", "2i", 0.2105, 0.5112, 0.0984], ["O", "2i", 0.2371, 0.438, 0.3086], ["O", "2i", 0.2903, 0.483, 0.9228], ["O", "2i", 0.3146, 0.4893, 0.631], ["O", "2i", 0.3367, 0.853, 0.0347], ["O", "2i", 0.3681, 0.84, 0.7532], ["O", "2i", 0.4297, 0.8912, 0.3542], ["O", "2i", 0.452, 0.8223, 0.5624], ["O", "2i", 0.453, 0.6993, 0.2037], ["F", "2i", 0.0863, 0.2276, 0.0239]], "relaxed_in": "r²SCAN", "starting_structure": "a calculated one from the Materials Project"}, "ground_state": {"method": "r²SCAN", "program": "dft", "energy_above_hull_meV_per_atom": 4, "band_gap_eV": 3.58, "magnetic_order": "none"}, "notes_on_the_results": {"notes": ["The gap with spin–orbit coupling is HSE06's, less the 0.01 eV that the coupling takes from the gap in r²SCAN on this structure."], "on_the_method": {"known_error": "In our tests on 35 oxides of early transition metals to which it gave over 4 eV, HSE06's gap was always wider than the measured one, mostly an edge of absorption, by 1.0 eV on average."}}, "run_times": {"this_property": ["HSE06 single point with band energies (48 atoms, 12 k-points, bands at 8 k-points): 44 s on 16 vCPUs (AMD EPYC).", "r²SCAN+SOC single point with band energies (48 atoms, 24 k-points, with a search for the band edges over many further k-points): 55 s on 16 vCPUs (AMD EPYC).", "Together these used 26 vCPU-minutes.", "Of these, the runs added for a study of the band edges with spin–orbit coupling (methods run: r²SCAN+SOC) used 15 vCPU-minutes.", "A calculation may also rest on runs that weren't added for it."]}}